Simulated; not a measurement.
{"formula": "LaHfZrN3", "space_group": "P2_1/m", "property": "plasma frequency and Fermi velocity", "method": {"name": "r²SCAN", "program": "The DFT code and BoltzTraP2 26.3.1", "known_error": "In our tests on 28 metals, its plasma frequencies missed the measured ones by 13% in the median and were mostly too high, most of all in the magnets Fe and FeSn, at 1.7 and 2.6 times the measured."}, "notes": ["BoltzTraP2 interpolated the bands from 2508 irreducible k-points. The sums over the Fermi surface are at 300 K, without spin–orbit coupling. The plasma frequency is Drude's, unscreened. All electrons are taken to have one mean free path λ, which isn't calculated. Correlations that make electrons heavier are left out."], "structure": {"cell": {"a": 5.808, "b": 3.391, "c": 8.73, "beta": 103.18}, "sites": [["La", "2e", 0.1505, 0.25, 0.194], ["Hf", "2e", 0.368, 0.25, 0.8527], ["Zr", "2e", 0.7319, 0.25, 0.4585], ["N", "2e", 0.0626, 0.25, 0.6543], ["N", "2e", 0.5355, 0.25, 0.6497], ["N", "2e", 0.7251, 0.25, 0.0147]], "relaxed_in": "r²SCAN", "starting_structure": "a calculated one from the Alexandria database"}, "values": {"plasma_frequency_eV": 2.3, "rms_fermi_velocity_1e5_m_per_s": 2.79, "resistivity_times_mean_free_path_1e-16_ohm_m2": 31.7, "lowest_plasma_frequency_eV": 2.22, "highest_plasma_frequency_eV": 2.35, "resistivity_times_mean_free_path_along_best_axis_1e-16_ohm_m2": 29.7, "resistivity_times_mean_free_path_along_worst_axis_1e-16_ohm_m2": 33.7}, "ground_state": {"method": "r²SCAN", "program": "dft", "energy_above_hull_meV_per_atom": 79, "magnetic_order": "none"}, "notes_on_the_results": {"notes": ["The plasma frequency is 2.35 eV along b, 2.32 along c and 2.22 normal to the bc plane, with a root mean square of 2.30. On their own k-mesh, these sums have 0.36 states per eV and atom at the Fermi level.", "The resistivity times λ is 29.7 × 10⁻¹⁶ Ω m² along b, 32.0 along a and 33.7 normal to the ab plane, with a harmonic mean of 31.7."]}, "run_times": {"this_property": ["r²SCAN single point with band energies, 8 runs (12 atoms, 294 k-points): from 12 s (bands at 320 k-points) to 49 s (bands at 900 k-points) on 16 vCPUs, summing to 3.7 min.", "BoltzTraP2, band interpolation and Boltzmann transport, 4 runs (12 atoms, 4 bands): from 3 s (130 irreducible k-points) to 26 s (2,508 irreducible k-points) on 4 vCPUs (Intel Xeon), summing to 36 s.", "Together these used 62 vCPU-minutes."]}}